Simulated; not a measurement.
{"step": "CH3CH(CH3)OH* → CH3C(CH3)OH* + H*", "covered_by": "dmpd*, 2 in the cell, or 1.3 a nm²", "abbreviations": {"dmpd": "2,4-dimethylpentadienyl, C7H11"}, "face": "Ru(0001)", "about": "Part of a network of reactions for the thermal atomic layer deposition of Ru on itself. The slab was cut from the crystal at rev-vdW-DF2's lattice (a = 2.711, c = 4.276 Å), and is 6.4 Å thick, with its lowest 50% of atoms held. In rev-vdW-DF2's tests of this slab with Cl, CO and an adatom, a finer k-mesh than the energies' moved an energy of adsorption by up to 0.01 eV (0.5%), a wider cell (where the site was the same) by 0.01 eV (0.6%), and more held layers by 0.07 eV (3.3%), where the percentages are of those energies' mean size.", "method": "Plane-wave PAW DFT in our DFT code. rev-vdW-DF2 made the structures and vibrations, from starts that learned potentials proposed, and r²SCAN+rVV10, optB88-vdW and RPBE are single points on those structures. optB88-vdW is close kin to rev-vdW-DF2, so their agreement shows little. RPBE has no dispersion, so it binds large fragments too weakly, to the slab and to each other. A star marks what is adsorbed. Energies are electronic, with no zero-point energy unless they say so. PET-MAD ran with D3 dispersion. The slab is Ru100, with its lowest 50 atoms held, in a cell of 1.59 nm² by 25 Å, with a dipole correction. Its k-mesh is 2×2 shifted for structures and 3×3 shifted for energies, which are extrapolated from a Gaussian smearing of 0.2 eV. Each energy had a search for lower electronic states. rev-vdW-DF2's also tested for a magnet, and the other methods have spin only where it found one. In a bond or a structure the slab's atoms are marked (s) and the layer's (l), and z is from the slab's highest atom under the layer alone. Atoms count as bonded within 1.22 times the sum of their covalent radii plus 0.1 Å, and hollows of different stacking aren't told apart. Wavenumbers are with the slab held still, so by the reduced mass the stretch of a bond to one of its atoms is too low, by up to about half where that atom is much the lighter. The layer is held still too, so the stretch of a heavy atom's bond to one of its light atoms can be several times too low. The layer's copies are spectators, and whatever the equation names is added to them. Every structure has that same count, which stay whole on the slab but are arranged anew, and its energy is taken against the layer alone, as its own search arranged it, which needn't be the lowest way. What is added can squeeze the spectators into the rest of a small cell, which can cost more than on a wide face at this coverage. Only a metal atom that is added, bare or in a complex, may bond to spectators, and not if one of its ligands is their like. Any other bond to one counts as another species, and so as another step. Whether such a layer would form, or last at a process's temperature, isn't tested here. Each reactant and product is at its lowest found, in a cell of its own with the whole layer.", "the_layer_alone_in_rev-vdW-DF2": {"copies_by_their_bonds": {"C to 1 Ru (×3); C to 3 Ru (×2); H to 1 Ru": 2}}, "search": "The learned potential PET-MAD began 18 scans and 40 guesses with the bonds half made, tried tops in 112 further arrangements of the spectators, and refined the lowest. DFT tried 3 of its lowest paths, and a lower one may exist. Moves between sites, of the spectators too, are taken to be faster than the step.", "known_errors": ["Against 15 barriers of small molecules on Ru, Rh, Ir and NiAl, derived from measurements (three are those of functionals that match molecular beams, one of them RPBE), the mean absolute error was 0.41 eV (46% of the mean size) in rev-vdW-DF2, 0.50 (55%) in r²SCAN+rVV10, 0.35 (39%) in optB88-vdW and 0.16 (18%) in RPBE. On average rev-vdW-DF2 put the 7 from the gas 0.56 eV (77%) too low, the 5 splittings on the surface 0.29 eV (31%) too low and the 3 recombinations 0.28 eV (22%) too high. In rev-vdW-DF2, 29 differences between them of over 0.2 eV (0.87 on average) were 58% off, and 86% had the right sign. So rev-vdW-DF2 missed our pass mark (0.2 eV and 25%, with differences under 50% off and 85% right in sign). RPBE met it. Trends between faces are barely tested. No measured case had a halogen, a precursor or a large ligand, or was on Mo or a silicide.", "That check is of clean faces. Among spectators only two values were checked, water's binding among O on Ru and CO's barrier to burning among O on Rh (with 0.44 of a layer, against the measured 0.5), and the mean absolute error was 0.18 eV (20% of the mean size) in rev-vdW-DF2, 0.33 (37%) in r²SCAN+rVV10, 0.18 (21%) in optB88-vdW and 0.27 (30%) in RPBE. These are too few for a pass.", "A lower arrangement may exist. A fragment that is no step's reactant has seldom had such a start.", "Of 161 random states and tops on covered faces, a search twice as long from another seed found one lower by over 0.1 eV for 29 (18%), by 1.12 eV at most, and only a higher one for 25. It found one for 1 of the 2 that had none.", "In 14 random cases with no spin in the narrower cells, VASP's r²SCAN+rVV10 gave the saddles' heights over their two ends within 0.008 eV of this program's on average (1.0% of their mean size), and 0.04 eV at worst."], "outcome": "The top is a saddle that was converged on DFT's forces, with a negative curvature along its mode. DFT relaxations from its two sides gave the structures before and after it. Those could stop at 0.05 eV/Å, so either may be a shelf and no true minimum.", "top_above_the_reactants_eV": {"covered": {"rev-vdW-DF2": 0.82, "r²SCAN+rVV10": 0.78, "optB88-vdW": 0.94, "RPBE": 1.19, "range": "0.41 eV, 44% of their mean size (0.16 eV without RPBE)"}, "clean": {"rev-vdW-DF2": 0.81, "r²SCAN+rVV10": 0.78, "optB88-vdW": 0.92, "RPBE": 1.16}}, "top_above_the_free_molecule_eV": {"covered": {"rev-vdW-DF2": 0.05, "r²SCAN+rVV10": -0.14, "optB88-vdW": 0.08, "RPBE": 1.35, "range": "1.49 eV, 368% of their mean size (0.22 eV without RPBE)", "signs": "differ"}, "clean": {"rev-vdW-DF2": -0.1, "r²SCAN+rVV10": -0.32, "optB88-vdW": -0.05, "RPBE": 1.14}}, "rise_of_the_top_from_the_clean_face_eV": {"rev-vdW-DF2": 0.16, "r²SCAN+rVV10": 0.18, "optB88-vdW": 0.12, "RPBE": 0.21, "range": "0.09 eV, 54% of their mean size (0.06 eV without RPBE)", "signs": "agree"}, "rates": {"about": "By transition-state theory, at kT/h over the highest in free energy of the top and the two sides, with no tunnelling, diffusion or count of equivalent paths. Where two fragments meet, a constant is per site, and is to be multiplied by both coverages. The adsorbate's atoms vibrate harmonically on a rigid slab, with imaginary modes and those under 50 cm⁻¹ raised to that, which understates the entropy of what is loosely bound. They leave out the layer's own vibrations and the entropy of its arrangements. The products apart have no energy here, so no rise to them is counted.", "°C": [200, 300, 400], "forward": {"rev-vdW-DF2_zero_point_change_to_the_top_eV": -0.17, "rev-vdW-DF2_prefactor_over_the_top_at_300_°C_per_s": "1.0e+12", "log10_rate_constant_per_s": {"rev-vdW-DF2": [5.0, 6.3, 7.2], "r²SCAN+rVV10": [5.4, 6.6, 7.4], "optB88-vdW": [3.7, 5.2, 6.3], "RPBE": [1.0, 3.0, 4.4], "range": [4.4, 3.6, 3.0], "range_without_RPBE": [1.7, 1.4, 1.1]}}, "from_the_gas": {"about": "Of an ideal gas that is trapped at every collision, and then either leaves or takes this step, on 15 sites a nm². It assumes a free way to where the path begins, which may be a ready hole in the layer, so the real chance may be orders of magnitude lower.", "collisions_per_site_and_s_at_10_Pa": [10000.0, 9500.0, 8700.0], "log10_chance_per_collision_if_the_way_in_is_free": {"rev-vdW-DF2": [-3.9, -3.9, -3.8], "r²SCAN+rVV10": [-1.8, -2.1, -2.4], "optB88-vdW": [-4.1, -4.1, -4.0], "RPBE": [-17.7, -15.3, -13.6], "range": [15.9, 13.2, 11.2], "range_without_RPBE": [2.3, 2.0, 1.6]}}}, "in_rev-vdW-DF2": {"apart": {"CH3CH(CH3)OH*": "O to 1 Ru", "H*": "H to 3 Ru"}, "along_the_path": {"before": {"eV_against_the_top_on_the_structures_mesh": -0.87, "parting_C5–H6_Å": 1.11, "bonded": "O to 1 Ru"}, "top": {"eV_against_the_top_on_the_structures_mesh": 0.0, "parting_C5–H6_Å": 1.48, "bonded": "C to 1 Ru; H to 1 Ru; O to 1 Ru"}, "after": {"eV_against_the_top_on_the_structures_mesh": -0.91, "parting_C5–H6_Å": 2.58, "bonded": "C to 1 Ru; H to 3 Ru; O to 1 Ru"}}, "at_the_top": {"bonds_to_the_slab_Å": {"C5–Ru(s)": [2.42], "H6–Ru(s)": [1.65], "O11–Ru(s)": [2.28]}, "own_bonds_Å": {"C1–C5": 1.52, "C5–C7": 1.52, "C5–O11": 1.48}, "bader_charge_e": -0.14, "bader_charges_e": {"C1": 0.01, "C5": 0.3, "C7": 0.03, "O11": -1.01}, "work_function_eV": {"the_layer_alone": 3.85, "with_it": 3.56}, "wavenumbers_cm-1": "831i 67 97 110 121 229 235 258 310 390 431 513 517 579 708 877 913 981 1065 1075 1113 1268 1342 1357 1390 1409 1423 1432 1967 2856 2908 2939 2978 3000 3025 3267", "to_the_nearest_spectators_Å": ["H10–H(l) 2.18", "H12–H(l) 2.93"], "structure_Å": "C1 0.00 0.00 3.23; H2 0.35 0.51 4.15; H3 -0.72 -0.78 3.52; H4 0.85 -0.50 2.74; C5 -0.65 1.01 2.30; H6 -1.34 -0.05 1.53; C7 -1.84 1.71 2.94; H8 -2.20 2.55 2.30; H9 -1.55 2.12 3.92; H10 -2.68 1.02 3.07; O11 0.32 2.10 2.07; H12 1.22 1.68 1.98; Ru(s) -0.99 0.40 -0.02; Ru(s) 0.38 2.67 -0.13; H(l) -4.01 -0.70 2.87; H(l) 3.78 3.09 2.09"}}, "notes": ["Some of the clean face's values are from a cell of another width.", "In RPBE the reactant lies above the free molecule at this structure, so barriers and rates from that state mean little there."], "doubts": ["The barrier to getting through the layer from the gas has no estimate here, and may be what limits this step."], "run_times": ["a search for a fragment's layers with the learned potential PET-MAD (244 atoms): 5,777 s on 16 vCPUs (AMD EPYC).", "anneals by molecular dynamics, and relaxations with a learned potential, and not DFT (136 atoms): 109 s on one shared H100.", "relaxations with a learned potential, and not DFT (136 atoms): 1 s on one shared H100.", "rev-vdW-DF2 relaxation of a slab in our DFT code, 4 runs (136 atoms): 282 to 364 s each on 16 vCPUs (AMD EPYC).", "rev-vdW-DF2 single point on a slab in our DFT code, with a search for lower electronic states, 4 runs (136 to 148 atoms): 92 to 1,134 s each on 16 vCPUs (AMD EPYC, Intel Xeon).", "a search for a fragment's poses with the learned potential PET-MAD (112 atoms): 652 s on 16 vCPUs (Intel Xeon).", "a search for a step's saddles with the learned potential PET-MAD, 2 runs (112 to 148 atoms): 1,329 to 2,266 s each on 16 vCPUs (AMD EPYC, Intel Xeon).", "a search for a fragment's poses among spectators with the learned potential PET-MAD (148 atoms): 804 s on 16 vCPUs (Intel Xeon).", "rev-vdW-DF2 search for a saddle and its ends in our DFT code, with the learned potential PET-MAD choosing the steps (148 atoms): 1,616 s on 16 vCPUs (AMD EPYC).", "r²SCAN+rVV10 single point on a slab in our DFT code, with a search for lower electronic states, 2 runs (136 to 148 atoms): 489 to 818 s each on 16 vCPUs (AMD EPYC, Intel Xeon).", "optB88-vdW single point on a slab in our DFT code, with a search for lower electronic states, 2 runs (136 to 148 atoms): 145 to 182 s each on 16 vCPUs (AMD EPYC, Intel Xeon).", "RPBE single point on a slab in our DFT code, with a search for lower electronic states, 2 runs (136 to 148 atoms): 115 to 117 s each on 16 vCPUs (AMD EPYC).", "rev-vdW-DF2 force constants of an adsorbate by finite differences in our DFT code, 2 runs (148 atoms): 1,555 to 1,571 s each on 16 vCPUs (AMD EPYC, Intel Xeon)."]}